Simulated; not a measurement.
{"formula": "ZnCrO(PO4)", "space_group": "C2/c", "property": "band gap", "method": {"name": "HSE06, without phonons or spin–orbit coupling", "program": "dft", "known_error": "In our tests on 44 magnetic insulators of 3d metals, HSE06 missed the measured gap, mostly an edge of absorption, by 0.7 eV on average, and was usually too wide."}, "notes": ["Whether the gap is direct is judged in the zone of the magnetic cell, which is twice as large as the crystal's primitive cell and folds its bands.", "Excitations within a partly filled d shell can absorb light far below this gap.", "The remaining notes are on the crystal's structure and ground state.", "r²SCAN+U can choose the wrong magnetic order, or give one to a crystal that really has none."], "values": {"band_gap_eV": 4.24, "gap_type": "indirect", "least_direct_gap_eV": 4.31, "sizes_of_the_largest_moments_within_atomic_spheres_μB": {"Cr": 2.38}}, "structure": {"cell": {"a": 7.211, "b": 7.954, "c": 7.12, "beta": 118.22}, "sites": [["Zn", "4e", 0, 0.3135, 0.25], ["Cr", "4a", 0, 0, 0], ["P", "4e", 0, 0.6479, 0.25], ["O", "4e", 0, 0.0842, 0.25], ["O", "8f", 0.0272, 0.2445, 0.5864], ["O", "8f", 0.1836, 0.4806, 0.8592]], "relaxed_in": "r²SCAN+U (U = 1 eV on Cr)", "starting_structure": "a calculated one from the Materials Project"}, "ground_state": {"method": "r²SCAN+U", "program": "dft", "energy_above_hull_meV_per_atom": 54, "band_gap_eV": 2.64, "magnetic_order": "antiferromagnetic"}, "notes_on_the_results": {"notes": ["The remaining notes are on the crystal's structure and ground state.", "The crystal's relaxation began in space group Cc with 16 atoms in the primitive cell, and ended within 0.03 Å of the higher symmetry of space group C2/c."]}, "run_times": {"this_property": ["HSE06 single point with band energies (32 atoms, 3×3×3 k-mesh, bands at 9 k-points, spin-polarised): 95 s on 16 vCPUs (AMD EPYC)."]}}